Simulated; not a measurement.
{"formula": "NbV14W", "space_group": "Cmmm", "property": "orbital make-up of the electronic states", "method": {"name": "r²SCAN, with Löwdin's projections of the states", "program": "our DFT code", "known_error": "In our tests on 61 crystals, our DFT code and VASP agreed within 0.05 eV on a centre and 1 point on a share nine times in ten, but another choice of orbitals often changes a share by 10 to 60% of itself, and typically moves a centre by 0.1 eV, or by 0.3 for an early metal's d and 0.7 for a metal's p."}, "notes": ["Our DFT code projects the states on free atoms' orbitals, made orthogonal by Löwdin's method, and our own script averages over energy, so counts and shares are approximate.", "A shell's centre is the mean energy of the middle 80% of its filled states, over all its element's atoms, and its marks are the means around their 10% and 90% points. Its count includes its share of the bonds, so a formally empty shell has one too.", "Energies are from the Fermi level, and states are counted down to −17 eV. A shell may have gaps between its marks, so its centre is a mean and needn't be a level. Weight in a distant band can pull a mark far out, and the centre too.", "Densities of states are of both spins, and are converged to about 5%, except beside narrow peaks and in dips. Those at the Fermi level are averaged over about 0.1 eV, so beside a steep edge they take in its tail.", "The rest of the states lies in shells that aren't named, such as most elements' outer s, or in no orbital, as between the atoms. Most metals' empty p shells aren't projected on, so their neighbours' counts and shares take in part of that weight.", "These states are calculated without spin–orbit coupling, which would split W 5d.", "The remaining notes are on the crystal's structure and ground state.", "r²SCAN can give a metal moments that are too large, or that the real one lacks, and can choose the wrong order."], "caution": "The crystal's structure or ground state is in some doubt; see the notes after the results.", "structure": {"cell": {"a": 6.097, "b": 8.667, "c": 8.446}, "sites": [["Nb", "2a", 0, 0, 0], ["V", "2c", 0.5, 0, 0.5], ["V", "2d", 0, 0, 0.5], ["V", "4e", 0.25, 0.25, 0], ["V", "4f", 0.25, 0.25, 0.5], ["V", "8n", 0, 0.2514, 0.2567], ["V", "8o", 0.251, 0, 0.2577], ["W", "2b", 0.5, 0, 0]], "relaxed_in": "r²SCAN", "starting_structure": "a calculated one from the Alexandria database"}, "values": {"filled_shells": {"Nb 4d": {"electrons_per_atom": 4.5, "centre_eV": -2.03, "lower_mark_eV": -3.7, "upper_mark_eV": -0.5}, "V 3d": {"electrons_per_atom": 4.0, "centre_eV": -1.43, "lower_mark_eV": -3.0, "upper_mark_eV": -0.3}, "W 5d": {"electrons_per_atom": 5.1, "centre_eV": -2.16, "lower_mark_eV": -3.6, "upper_mark_eV": -0.6}}, "states_at_the_fermi_level_per_eV_per_atom": 1.14, "mean_states_per_eV_per_atom_in_ranges_from_the_fermi_level": {"−1.5 to 0 eV": 1.64, "−0.3 to 0 eV": 1.41, "0 to 0.3 eV": 1.02, "0 to 1.5 eV": 0.76}, "shares_at_the_fermi_level_percent": {"V 3d": 78, "Nb 4d": 4, "W 5d": 3, "the rest": 15}, "states_at_the_fermi_level_per_eV_per_atom_of_its_element": {"Nb 4d": 0.68, "V 3d": 1.03, "W 5d": 0.56}}, "ground_state": {"method": "r²SCAN", "program": "our DFT code", "energy_above_hull_meV_per_atom": 27, "magnetic_order": "antiferromagnetic"}, "notes_on_the_results": {"notes": ["Within 1.5 eV of the Fermi level the density of states, per eV and atom and averaged over about 0.1 eV, is highest (1.79) at −1.40 eV. It stays above half of that from −1.78 to +0.53 eV, which reaches beyond those 1.5 eV. Within 1.5 eV of the Fermi level it is lowest (0.49) at +0.85 eV.", "The remaining notes are on the crystal's structure and ground state.", "In its magnetic order, a distortion strains the crystal by up to 0.6% and shifts atoms by up to 0.02 Å, which is averaged out in the structure that is given."]}, "run_times": {"this_property": ["Our DFT code, r²SCAN single point with density of states (32 atoms, 140 k-points, 728-point k-mesh for the density of states, spin-polarised): 6.5 min on 16 vCPUs (AMD EPYC)."]}}